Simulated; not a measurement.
{"series": "Capture at the (-2/-3) level of N_i in monoclinic HfO₂, alone and with a neighbouring defect", "what_changes": "the neighbour", "about": "These values are gathered from the members' own records, and the series may have further members that aren't given here. A pair of members is compared in the methods that have both. The methods disagree on it if two put it in opposite orders, each by more than any stated margin, and it's otherwise too close to tell if one is within that margin. Signs are counted likewise. A percentage is null where the mean size is within the margin. Agreement between methods doesn't show that they're right.", "quantities": [{"quantity": "the level above the valence band, in eV", "methods_and_checks": ["DFT, in supercells of 120 to 224 sites, with the screened hybrid HSE06, r²SCAN with 1/ε∞ of exact exchange (DD-r²SCAN), the middle-range hybrid HISS and plain r²SCAN. Each has its own band edges and its own curves, along the line between the two charges' minima. A small v is a vacancy. HSE06's levels passed their lab check, missing 55 measured ones, mostly in Si, Ge and GaN, by 0.13 eV on average (10% of the gap), while HISS's and r²SCAN's failed it. HSE06's differences within a host missed by 0.14 eV, nearly their own mean size, its only three in oxides were about 0.4 eV too shallow, and no gate oxide or silicon nitride was checked."], "members": [{"member": "N_i", "note": "-2 is never the stable charge. Its own record has further notes. The search for starts, in HSE06 or r²SCAN, met a state well under its own lowest N_i(-3), at this charge or another, in which the host had rearranged further or another defect had formed. That state wasn't taken as a start.", "HSE06": 3.06, "DD-r²SCAN": 3.6, "HISS": 3.74, "r²SCAN": 2.35}, {"member": "N_i–N_i", "note": "-3 is never the stable charge. Its own record has further notes.", "HSE06": 4.32, "DD-r²SCAN": 4.73, "HISS": 4.94, "r²SCAN": 3.5}, {"member": "S_O–N_i", "note": "It lies on site 2 of O's 2 kinds (3 Hf at a mean 2.08 Å in the crystal). Its own record has further notes. In S_O–N_i(-2), S has left its site. In S_O–N_i(-3), S has left its site.", "HSE06": 3.66, "DD-r²SCAN": 4.16, "HISS": 4.3, "r²SCAN": 2.9}, {"member": "Zr_Hf–N_i", "note": "-2 is never the stable charge. Its own record has further notes. The search for starts, in HSE06 or r²SCAN, met a state well under its own lowest Zr_Hf–N_i(-3), at this charge or another, in which the host had rearranged further or another defect had formed. That state wasn't taken as a start.", "HSE06": 2.98, "DD-r²SCAN": 3.51, "HISS": 3.62, "r²SCAN": 2.26}, {"member": "Sn_Hf–N_i", "note": "-2 is never the stable charge.", "HSE06": 3.1, "DD-r²SCAN": 3.65, "HISS": 3.77, "r²SCAN": 2.4}], "agreement": {"margin": 0.03, "all methods": {"on_each_member's_sign": {"agree": 5, "disagree": 0}, "on_each_pair's_order": {"agree": 9, "disagree": 0}}, "DD-r²SCAN against HSE06": {"on_each_member's_sign": {"agree": 5, "disagree": 0}, "on_each_pair's_order": {"agree": 10, "disagree": 0}, "mean_difference": 0.506, "mean_absolute_difference_as_percent_of_the_mean_size": 14.8, "mean_absolute_difference_in_changes_between_members_as_percent_of_their_mean_size": 9.8}, "HISS against HSE06": {"on_each_member's_sign": {"agree": 5, "disagree": 0}, "on_each_pair's_order": {"agree": 9, "disagree": 0}, "mean_difference": 0.65, "mean_absolute_difference_as_percent_of_the_mean_size": 19.0, "mean_absolute_difference_in_changes_between_members_as_percent_of_their_mean_size": 4.6}, "r²SCAN against HSE06": {"on_each_member's_sign": {"agree": 5, "disagree": 0}, "on_each_pair's_order": {"agree": 10, "disagree": 0}, "mean_difference": -0.742, "mean_absolute_difference_as_percent_of_the_mean_size": 21.7, "mean_absolute_difference_in_changes_between_members_as_percent_of_their_mean_size": 8.8}}}, {"quantity": "the mean of the two charges' relaxation energies, in eV", "methods_and_checks": ["DFT, in supercells of 120 to 224 sites, with the screened hybrid HSE06, r²SCAN with 1/ε∞ of exact exchange (DD-r²SCAN), the middle-range hybrid HISS and plain r²SCAN. Each has its own band edges and its own curves, along the line between the two charges' minima. A small v is a vacancy. These missed their lab check: 20 in HSE06, mostly in GaN, were too large by 0.17 eV on average (53% of their mean), as an offset and not a factor, though changes within a host were good to 28%."], "members": [{"member": "N_i", "note": "-2 is never the stable charge. Its own record has further notes.", "HSE06": 1.82, "DD-r²SCAN": 1.88, "HISS": 1.97, "r²SCAN": 1.65}, {"member": "N_i–N_i", "note": "-3 is never the stable charge. Its own record has further notes.", "HSE06": 1.5, "DD-r²SCAN": 1.56, "HISS": 1.65, "r²SCAN": 1.37}, {"member": "S_O–N_i", "note": "It lies on site 2 of O's 2 kinds (3 Hf at a mean 2.08 Å in the crystal). Its own record has further notes. In S_O–N_i(-2), S has left its site. In S_O–N_i(-3), S has left its site.", "HSE06": 1.68, "DD-r²SCAN": 1.73, "HISS": 1.8}, {"member": "Zr_Hf–N_i", "note": "-2 is never the stable charge. Its own record has further notes.", "HSE06": 1.81, "DD-r²SCAN": 1.87, "HISS": 1.95, "r²SCAN": 1.63}, {"member": "Sn_Hf–N_i", "note": "-2 is never the stable charge.", "HSE06": 1.77, "DD-r²SCAN": 1.83, "HISS": 1.92, "r²SCAN": 1.61}]}, {"quantity": "the classical barrier to capturing an electron, in eV, where the level is in the gap and the curves give one under 2.5", "methods_and_checks": ["DFT, in supercells of 120 to 224 sites, with the screened hybrid HSE06, r²SCAN with 1/ε∞ of exact exchange (DD-r²SCAN), the middle-range hybrid HISS and plain r²SCAN. Each has its own band edges and its own curves, along the line between the two charges' minima. A small v is a vacancy. These missed their lab check: half of 16 in HSE06 were 0.12 to 2.3 eV where the measured activation energy is under 0.09, so a high one doesn't show that the real capture is slow."], "members": [{"member": "N_i", "note": "-2 is never the stable charge. Its own record has further notes.", "r²SCAN": 0.08}, {"member": "N_i–N_i", "note": "-3 is never the stable charge. Its own record has further notes.", "HSE06": 0.0, "DD-r²SCAN": 0.03, "HISS": 0.0, "r²SCAN": 0.02}, {"member": "S_O–N_i", "note": "It lies on site 2 of O's 2 kinds (3 Hf at a mean 2.08 Å in the crystal). Its own record has further notes. In S_O–N_i(-2), S has left its site. In S_O–N_i(-3), S has left its site.", "HSE06": 0.02, "HISS": 0.04, "r²SCAN": 0.0}, {"member": "Zr_Hf–N_i", "note": "-2 is never the stable charge. Its own record has further notes.", "r²SCAN": 0.09}, {"member": "Sn_Hf–N_i", "note": "-2 is never the stable charge.", "r²SCAN": 0.05}]}, {"quantity": "the classical barrier to capturing a hole, in eV, where the level is in the gap and the curves give one under 2.5", "methods_and_checks": ["DFT, in supercells of 120 to 224 sites, with the screened hybrid HSE06, r²SCAN with 1/ε∞ of exact exchange (DD-r²SCAN), the middle-range hybrid HISS and plain r²SCAN. Each has its own band edges and its own curves, along the line between the two charges' minima. A small v is a vacancy. These missed their lab check: half of 16 in HSE06 were 0.12 to 2.3 eV where the measured activation energy is under 0.09, so a high one doesn't show that the real capture is slow."], "members": [{"member": "N_i", "note": "-2 is never the stable charge. Its own record has further notes. HSE06's, DD-r²SCAN's, HISS's and r²SCAN's rest on an extended curve."}, {"member": "N_i–N_i", "note": "-3 is never the stable charge. Its own record has further notes."}, {"member": "S_O–N_i", "note": "It lies on site 2 of O's 2 kinds (3 Hf at a mean 2.08 Å in the crystal). Its own record has further notes. In S_O–N_i(-2), S has left its site. In S_O–N_i(-3), S has left its site. HSE06's rests on an extended curve."}, {"member": "Zr_Hf–N_i", "note": "-2 is never the stable charge. Its own record has further notes. HSE06's, DD-r²SCAN's, HISS's and r²SCAN's rest on an extended curve."}, {"member": "Sn_Hf–N_i", "note": "-2 is never the stable charge."}]}]}